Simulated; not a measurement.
{"formula": "Sr2LaIn3", "space_group": "Cmmm", "property": "electron–phonon coupling and superconductivity", "method": {"name": "An attempt at harmonic phonons and their coupling to the electrons by linear response in r²SCAN, without spin–orbit coupling, and then at the isotropic Eliashberg equations, with an assumed μ* of 0.13, the conventional value (arXiv:cond-mat/9604124), which we take at the phonons' root mean square energy", "program": "dft", "known_error": "In our tests, several metals that have been made had an imaginary phonon in PBEsol, and of the 48 that didn't, three had one in r²SCAN."}, "caution": "Some of these results are doubtful; see the notes after them.", "values": {"electron_phonon_coupling_lambda": null, "superconducting_temperature_K": null}, "structure": {"cell": {"a": 5.678, "b": 17.08, "c": 8.047}, "sites": [["Sr", "2a", 0, 0, 0], ["Sr", "2d", 0, 0, 0.5], ["Sr", "4i", 0, 0.3333, 0], ["La", "4j", 0, 0.3397, 0.5], ["In", "4l", 0, 0.5, 0.2485], ["In", "8n", 0, 0.1708, 0.2606]], "relaxed_in": "r²SCAN", "starting_structure": "a calculated one from the Alexandria database"}, "ground_state": {"method": "r²SCAN", "program": "dft", "energy_above_hull_meV_per_atom": 26, "magnetic_order": "none"}, "notes_on_the_results": {"notes": ["No value is given. Its phonons are real at the calculated wavevectors but come out imaginary between them, as they do in a crystal that is nearly unstable, or on a mesh that is too coarse. One such is 1.5i meV, which may be a real instability or the interpolation's fault. There were 3 runs, in which the phonons' mesh, the k-points and the Fermi surface's mesh stood for supercells of the following widths. At 12, 36 and 96 Å, some phonons came out imaginary between the calculated wavevectors, and λ was 0.52. At 15, 29 and 116 Å, the same happened. At 16, 32 and 97 Å, some phonons came out imaginary between the calculated wavevectors. No larger mesh was tried, by our limits on a calculation's memory and time. The last run that gave numbers is the one at 15, 29 and 116 Å.", "The run's numbers follow all the same. They may be far off.", "The DFT code relaxed the crystal again in r²SCAN, where its volume is 0.2% larger. Linear response gave its harmonic phonons and their coupling to the electrons, on a mesh that stands for a supercell 15 Å wide. The electrons' smearing of 0.4 eV, with which the phonons were calculated, can hide a weak charge-density wave. For the sums over the Fermi surface, the phonons and their coupling were interpolated onto a much denser mesh.", "Coupling: λ = 0.52, with 0.48 states per eV per atom at r²SCAN's Fermi level. The phonons that couple have a logarithmic mean of 6.5 meV and a root mean square of 8.6 meV, so λ⟨ω²⟩ = 38 meV². That product goes inversely as the mass of the atoms that move, so it weighs light atoms most, and compares the strength of scattering only between crystals of like masses. The highest phonon is 16.7 meV.", "Phonons under 6.1 meV give half of λ. By wavevector, the 40% of the zone that couples most strongly gives half. The three lowest of the 36 branches give 31%. By the atoms that move, Sr gives 0.12, La gives 0.09 and In gives 0.30.", "Transition: the isotropic Eliashberg equations give 0.56 K with an assumed repulsion of μ* = 0.13 at the phonons' root mean square energy, 0.93 K with 0.10 and 0.30 K with 0.16. McMillan's formula gives 0.66 K, and Allen and Dynes's 0.67 K.", "The anisotropic equations, which let the gap vary over the Fermi surface as it can in a clean crystal, and follow the density of states away from the Fermi level, give 0.61 K. At a quarter of that temperature, the middle 90% of the states at the Fermi level have gaps of 0.066 to 0.116 meV, a spread of 57% of their mean. With a transition under 1 K, that spread is unsure, and isn't among the values.", "The coupling makes the electrons 1 + λ = 1.52 times as heavy, and with that their heat capacity over the temperature is γ = 10.29 mJ/(mol K²) per formula unit. The bands alone give a plasma energy of E = 3.6 eV and a Fermi speed of v = 0.57 × 10⁶ m/s, in the mean over directions. Without defects, the London penetration depth is then ħc√(1 + λ)/E = 68 nm. Mitrović's fit gives a superconducting gap of Δ = 0.085 meV for the isotropic transition, and so a coherence length of ħv/(πΔ(1 + λ)) = 932 nm.", "With an eighth of the points on the mesh for the Fermi surface, λ comes out within 1%, and the transition within 0.1 K. The full mesh's density of states is within 3% of the converged one. These numbers are from the run at 15, 29 and 116 Å. At q = (0, 1, 0), q = (0.5, 0.5, 0) and q = (0.5, 0.5, 0.5) in the reciprocal axes of the cell that is given, where a distortion would double the primitive cell, the phonons are merely interpolated, so an instability there could be missed. The usual correction of the interpolated phonons, from a finer mesh of k-points, couldn't be had, so they are interpolated plainly, which can put λ a fifth or more off."]}, "run_times": {"this_property": ["r²SCAN single point (12 atoms, 24 k-points): 9 s on 4 vCPUs (Intel Xeon).", "r²SCAN single point (12 atoms, 216 k-points): 11 s on 16 vCPUs (Intel Xeon).", "r²SCAN relaxation (12 atoms, 120 k-points, 4 steps): 13 s on 16 vCPUs (Intel Xeon).", "r²SCAN DFPT electron–phonon coupling with its ground state, Boltzmann resistivity and Eliashberg equations, 2 runs (12 atoms, 6-point q-mesh, 3,072-point fine k- and q-mesh): 49 min (48 k-points) and 52 min (162 k-points) on 60 vCPUs (Intel Xeon).", "r²SCAN DFPT electron–phonon coupling with its ground state, Boltzmann resistivity and Eliashberg equations, completed despite an imaginary phonon (12 atoms, 80 k-points, 10-point q-mesh, 2,160-point fine k- and q-mesh): 77 min on 60 vCPUs (Intel Xeon).", "Together these used 177 vCPU-hours."]}}